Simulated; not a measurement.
{"material": "amorphous GeO₂", "defect": "Re in place of Ge", "method": "These results are calculated by density functional theory, in the hybrid HSE06 unless a key names another functional. The film is modelled by 6 periodic cells, with no surface, which were chosen from 11 for a low energy and a wide gap. First the learned potential PET-MAD-S 1.6 quenched them from the melt at about 60 K/ps, with springs to keep hot anions from pairing. r²SCAN then aged each by keeping whichever of over 100 local disturbances lowered it, and r²SCAN+rVV10 relaxed it to zero stress. Plain r²SCAN then relaxed its atoms once more. Each site is a random Ge atom of a cell. The film only relaxes about the defect, and isn't melted or annealed with it, so an impurity that was there during growth may be bonded otherwise. Our plane-wave PAW DFT code relaxed each charge at fixed volume and spin, first in r²SCAN (500 eV) from distorted starts and from the neighbouring charges' structures, and then in HSE06 (450 eV) from the best of those, at the k-point (¼, ¼, ¼), with Γ too for the band edges. Spin–orbit coupling and zero-point motion are left out. Charged cells have Kumagai and Oba's correction, and vertical levels that of Gake et al., both in our own code, with the film's dielectric constants from perturbation theory in r²SCAN, at Γ in one to three of its cells.", "known_error": "In our tests, mostly on vacancies, H and main-group guests in oxides and nitrides, a site's thermodynamic level in HSE06 moved by 0.05 eV in VASP at the same structures (root mean square), by 0.2 in a cell four times as large, and by 0.2 with 60% more starts, which moved a mean of six sites by 0.1. Most hardly moved, and a few by 1 eV or more. Those starts moved HSE06's vertical levels by 0.4 eV, and formation energies in both HSE06 and r²SCAN by 0.2, apart from two sites in Si₃N₄. Where we compared them, HSE06's gaps of such cells lay from about 1.5 eV under measured ones (SiO₂ and AlN) to about 1 over (Nb₂O₅), so whether a level near an edge is in a real film's gap isn't settled.", "check_against_measurements": "In HSE06, eleven vertical levels in amorphous oxides were 0.9 eV from measured absorption, photoemission and detrapping energies (root mean square), which misses our bar of 0.6, though an absorption also has the attraction that these leave out. The error in a change was 1.2 eV, against 2.1 for predicting none. HSE06's thermodynamic levels in two silicate glasses failed against redox potentials in melts: under 80% of pairs were in order, and changes were worse than predicting none. A melt compensates each charge and these cells don't, and the errors follow the defect's charge, by about 1 eV for each unit.", "definitions": "A level is the Fermi level at which two relaxed charges are equal in energy, whatever barrier lies between them. A vertical level keeps the atoms of its first charge, and has no attraction between electron and hole. Each method's edges are its own highest filled and lowest empty levels of the same cell with nothing added. They can be tail states, and they and the film's own traps can lie on the miscoordinated atoms that a fast quench leaves. U is the level at which a charge gains an electron less that at which it loses one. It is given only at sites where every carrier is on or beside the defect, and the spin on the Re changes in both steps with no bond between anions made or broken, so its mean needn't be the difference of the mean levels. A carrier counts as spread if under about half of it lies in a sphere of 15 atoms' volume. So small a cell can't hold a shallow, hydrogen-like state. A state with no unpaired electron is spin-restricted. Each method has its own state of each charge, which is the lowest that it found, except that one with a spread carrier has to be 0.7 eV lower to count, and one with a carrier trapped elsewhere 0.5 eV. Charges that weren't tried can be lower, as the film itself can trap further carriers. A bond is any contact within 0.45 Å of the covalent radii's sum that no third atom bridges at over 80°. Formation energies have the Fermi level at the method's own valence edge, and exchange atoms with hcp Re and Ge. They leave out what the glass itself gained, where undoing the defect shows a gain. If the Re held all the change, its formal valence would be the charge plus 4. An atom's spin or share is that in its Voronoi cell.", "charges_tried": ["+2", "+1", "0", "−1"], "charges_left_out_as_too_large_for_the_cell": ["+3"], "site": "3 of 6", "place_angstrom": [4.74, 0.14, 9.96], "bonds_of_the_Ge_that_was_there_in_r2scan": "O at 1.73, O at 1.74, O at 1.75, O at 1.77 Å", "the_host_cells_atoms_by_number_of_bonds_in_r2scan": {"Ge": {"4": 36}, "O": {"2": 72}}, "structure_before_relaxing_made_from_the_r2scan_host": {"lattice_angstrom": [[11.871, 0.337, -0.143], [0.337, 11.503, -0.163], [-0.143, -0.163, 11.832]], "positions_angstrom": {"Ge1": [6.49, 5.72, 2.57], "Ge2": [10.63, 5.95, 10.09], "Ge3": [8.64, 4.11, 6.23], "Ge4": [8.66, 0.97, 2.35], "Ge5": [1.53, 6.76, 9.7], "Ge6": [4.38, 7.47, 6.93], "Ge7": [0.75, 2.35, 8.6], "Ge8": [7.07, 1.89, 9.2], "Ge9": [2.0, 2.02, 1.75], "Ge10": [11.28, 3.76, 1.53], "Ge11": [10.43, 9.79, 6.23], "Ge12": [10.94, 9.11, 3.03], "Ge13": [5.95, 2.52, 6.36], "Ge14": [2.96, 2.74, 10.77], "Ge15": [10.2, 1.43, 7.1], "Ge16": [7.87, 9.61, 2.32], "Ge17": [10.35, 2.69, 4.35], "Ge18": [2.46, -0.08, 8.07], "Ge19": [8.98, 5.79, 0.71], "Ge20": [9.36, 3.16, 10.89], "Ge21": [9.09, 7.11, 7.65], "Ge22": [11.99, 11.28, 1.02], "Ge23": [6.32, 7.17, 9.45], "Ge24": [1.17, 9.81, 10.39], "Ge25": [5.7, 9.36, 11.66], "Ge26": [5.48, 4.32, 10.56], "Ge27": [6.53, 2.87, 1.51], "Ge28": [1.08, 4.96, 7.02], "Ge29": [4.41, 2.28, 3.77], "Ge30": [5.75, 7.99, 4.33], "Ge31": [1.73, 9.08, 6.42], "Ge32": [0.99, 6.77, 4.46], "Ge33": [3.48, 6.62, 2.73], "Ge34": [3.84, 4.47, 5.81], "Ge35": [3.2, 8.12, 0.17], "O36": [11.49, 7.48, 3.33], "O37": [11.06, 1.67, 5.58], "O38": [2.1, 1.61, 7.77], "O39": [6.76, 9.13, 3.55], "O40": [5.52, 8.43, 6.01], "O41": [2.46, 7.19, 1.43], "O42": [9.08, 2.77, 7.31], "O43": [4.82, 8.44, 0.72], "O44": [2.28, 10.72, 6.39], "O45": [10.09, 0.27, 1.73], "O46": [4.38, 3.99, 4.21], "O47": [9.88, 4.24, 5.01], "O48": [7.93, 7.46, 8.9], "O49": [0.08, 3.75, 7.76], "O50": [7.67, 6.58, 1.54], "O51": [3.05, 7.05, 10.5], "O52": [8.33, 4.36, -0.11], "O53": [6.54, 6.42, 4.16], "O54": [0.44, 5.8, 10.69], "O55": [4.79, 3.66, 7.03], "O56": [0.74, 8.33, 9.57], "O57": [7.11, 3.57, 5.57], "O58": [8.68, 1.9, 9.9], "O59": [10.59, 2.71, 0.29], "O60": [4.82, 10.84, 11.33], "O61": [4.43, 10.92, 8.32], "O62": [7.86, 1.84, 1.06], "O63": [2.23, 5.81, 3.68], "O64": [4.19, 7.98, 3.56], "O65": [1.06, 0.57, 1.58], "O66": [0.29, 6.03, 5.89], "O67": [5.19, 6.67, 8.23], "O68": [9.32, 8.48, 6.59], "O69": [6.66, 1.46, 7.54], "O70": [6.44, 0.49, 10.02], "O71": [2.78, 1.84, 3.31], "O72": [0.3, 9.51, 2.17], "O73": [10.33, 5.21, 1.71], "O74": [7.35, 9.62, 0.65], "O75": [1.84, 11.0, 9.33], "O76": [2.95, 8.32, 7.47], "O77": [11.46, 2.91, 3.05], "O78": [10.56, 6.72, 8.52], "O79": [6.13, 5.95, 10.69], "O80": [3.72, 4.3, 10.41], "O81": [9.85, 11.31, 6.92], "O82": [3.98, 1.7, 9.82], "O83": [1.92, 5.91, 8.23], "O84": [11.67, 10.81, 11.13], "O85": [1.7, 8.34, 4.85], "O86": [10.59, 10.02, 4.5], "O87": [3.21, 2.17, 0.51], "O88": [3.9, 6.21, 5.83], "O89": [6.46, 3.53, 9.34], "O90": [1.13, 3.53, 1.41], "O91": [9.57, 6.65, 11.31], "O92": [7.99, 11.25, 2.85], "O93": [11.98, 9.39, 6.93], "O94": [5.69, 3.48, 0.15], "O95": [11.3, 1.53, 8.46], "O96": [8.88, 1.99, 3.73], "O97": [5.07, 1.51, 5.2], "O98": [4.82, 5.72, 2.0], "O99": [5.89, 8.75, 10.04], "O100": [9.41, 8.8, 2.23], "O101": [2.19, 4.01, 6.08], "O102": [1.3, 2.78, 10.2], "O103": [5.44, 1.89, 2.43], "O104": [2.25, 9.48, 11.74], "O105": [10.28, 4.25, 9.87], "O106": [7.13, 4.12, 2.59], "O107": [8.41, 5.7, 6.88], "Re108": [4.74, 0.14, 9.96]}}, "gap_in_hse06_ev": 5.15, "gap_in_r2scan_ev": 3.84, "levels": [{"charges": "+2/+1", "above_valence_edge_in_hse06_ev": 2.3, "below_conduction_edge_in_hse06_ev": 2.85, "above_valence_edge_in_r2scan_ev": 1.57}, {"charges": "+1/0", "above_valence_edge_in_hse06_ev": 3.52, "below_conduction_edge_in_hse06_ev": 1.63, "above_valence_edge_in_r2scan_ev": 2.46}, {"charges": "0/−1", "above_valence_edge_in_hse06_ev": 4.3, "below_conduction_edge_in_hse06_ev": 0.85, "above_valence_edge_in_r2scan_ev": 3.45}], "vertical_levels": [{"from_charge": "+2", "to_charge": "+1", "above_valence_edge_in_hse06_ev": 4.0, "below_conduction_edge_in_hse06_ev": 1.15}, {"from_charge": "+1", "to_charge": "+2", "above_valence_edge_in_hse06_ev": 0.62, "below_conduction_edge_in_hse06_ev": 4.53}, {"from_charge": "+1", "to_charge": "0", "above_valence_edge_in_hse06_ev": 4.99, "below_conduction_edge_in_hse06_ev": 0.16}, {"from_charge": "0", "to_charge": "+1", "above_valence_edge_in_hse06_ev": 1.68, "below_conduction_edge_in_hse06_ev": 3.47}, {"from_charge": "0", "to_charge": "−1", "above_valence_edge_in_hse06_ev": 5.5, "below_conduction_edge_in_hse06_ev": -0.35, "notes_on_hse06": ["Here it lies within the conduction band."]}, {"from_charge": "−1", "to_charge": "0", "above_valence_edge_in_hse06_ev": 2.87, "below_conduction_edge_in_hse06_ev": 2.28}], "u_by_charge_in_hse06_ev": {"+1": 1.22, "0": 0.78}, "states_in_hse06": [{"charge": "+2", "unpaired_electrons": 1, "carriers": "on or beside the defect", "lowest_of_the_charges_tried_at_fermi_levels": "below 2.30 eV", "formation_energy_in_r2scan_ev": -1.66, "correction_included_in_hse06_ev": 1.26, "bonds_of_the_added_Re": "O at 1.66, O at 1.83, O at 1.85, O at 1.86, O at 2.24 Å", "atoms_with_most_spin": [{"atom": "Re108", "spin": 0.69}, {"atom": "O82", "spin": 0.13, "from_the_added_atom_angstrom": 1.8, "bonds": "Ge at 1.81, Re at 1.83 Å"}], "unpaired_electrons_tried_in_either_method": [1], "starts": {"HSE06": 2, "r²SCAN": 7}, "largest_force_ev_per_angstrom": 0.026, "relaxed_positions_of_atoms_that_moved_over_0.15_angstrom": {"Ge3": [8.52, 4.24, 6.24], "Ge8": [7.62, 2.46, 8.7], "Ge9": [2.1, 1.99, 1.64], "Ge14": [3.23, 2.56, 10.64], "Ge18": [2.37, -0.2, 8.01], "Ge21": [8.94, 7.22, 7.68], "Ge23": [6.2, 7.34, 9.44], "Ge25": [5.65, 9.29, 11.92], "Ge26": [5.67, 4.39, 10.43], "O37": [11.0, 1.8, 5.63], "O42": [8.97, 2.81, 7.45], "O43": [4.76, 8.28, 0.76], "O44": [2.15, 10.69, 6.33], "O45": [10.21, 0.39, 1.83], "O48": [7.76, 7.74, 8.84], "O51": [2.95, 6.83, 10.61], "O54": [0.33, 5.68, 10.62], "O58": [8.56, 1.91, 10.05], "O60": [4.99, 10.89, 11.53], "O61": [4.33, 10.65, 8.24], "O65": [1.13, 0.56, 1.43], "O67": [5.02, 6.81, 8.32], "O69": [6.59, 1.54, 7.64], "O70": [6.63, -0.08, 9.66], "O71": [2.86, 1.75, 3.2], "O74": [7.34, 9.49, 0.77], "O77": [11.48, 3.07, 3.14], "O78": [10.38, 6.73, 8.52], "O80": [3.99, 4.03, 10.05], "O82": [4.21, 1.27, 9.84], "O87": [3.36, 2.18, 0.45], "O89": [6.81, 3.93, 9.14], "O94": [5.85, 3.46, -0.05], "O99": [5.72, 8.96, 10.13], "O102": [1.55, 2.65, 10.15], "O104": [2.38, 9.41, 11.6], "O105": [10.12, 4.23, 9.87], "O107": [8.24, 5.77, 6.95], "Re108": [5.01, -0.38, 9.88]}}, {"charge": "+1", "unpaired_electrons": 2, "carriers": "on or beside the defect", "lowest_of_the_charges_tried_at_fermi_levels": "above 2.30 eV and below 3.52 eV", "formation_energy_in_r2scan_ev": -0.1, "correction_included_in_hse06_ev": 0.4, "bonds_of_the_added_Re": "O at 1.80, O at 1.83, O at 1.85, O at 1.86, O at 2.41 Å", "atoms_with_most_spin": [{"atom": "Re108", "spin": 1.41}, {"atom": "O82", "spin": 0.19, "from_the_added_atom_angstrom": 1.9, "bonds": "Ge at 1.78, Re at 1.86 Å"}], "unpaired_electrons_tried_in_either_method": [0, 2], "starts": {"HSE06": 1, "r²SCAN": 15}, "largest_force_ev_per_angstrom": 0.011, "relaxed_positions_of_atoms_that_moved_over_0.15_angstrom": {"Ge14": [3.09, 2.56, 10.67], "Ge16": [7.91, 9.73, 2.46], "Ge23": [6.25, 7.31, 9.44], "Ge25": [5.7, 9.29, 11.88], "O39": [6.7, 9.31, 3.61], "O43": [4.82, 8.28, 0.75], "O45": [9.97, 0.2, 1.45], "O48": [7.82, 7.65, 8.81], "O51": [3.0, 6.9, 10.6], "O53": [6.61, 6.56, 4.16], "O60": [4.87, 10.83, 11.5], "O61": [4.4, 10.75, 8.18], "O67": [5.03, 6.87, 8.32], "O70": [6.6, 0.37, 9.89], "O73": [10.4, 5.32, 1.61], "O74": [7.35, 9.68, 0.8], "O77": [11.6, 3.21, 3.15], "O80": [3.8, 4.11, 10.24], "O82": [4.19, 1.45, 9.82], "O87": [3.23, 2.02, 0.43], "O92": [8.11, 11.38, 2.93], "O94": [5.66, 3.65, 0.22], "O95": [11.39, 1.46, 8.34], "O96": [9.04, 2.2, 3.46], "O99": [5.89, 8.94, 10.14], "O102": [1.43, 2.63, 10.13], "O104": [2.39, 9.44, 11.67], "O107": [8.32, 5.66, 6.99], "Re108": [4.91, -0.27, 9.92]}}, {"charge": "0", "unpaired_electrons": 1, "carriers": "on or beside the defect", "lowest_of_the_charges_tried_at_fermi_levels": "above 3.52 eV and below 4.30 eV", "formation_energy_in_r2scan_ev": 2.36, "bonds_of_the_added_Re": "O at 1.69, O at 1.87, O at 1.88, O at 1.98, Ge at 2.49 Å", "atoms_with_most_spin": [{"atom": "Re108", "spin": 0.72}, {"atom": "O60", "spin": 0.12, "from_the_added_atom_angstrom": 1.9, "bonds": "Ge at 1.77, Re at 1.87 Å"}], "other_minima": [{"uncorrected_energy_over_this_in_hse06_ev": 0.39, "unpaired_electrons": 3}], "unpaired_electrons_tried_in_either_method": [1, 3], "starts": {"HSE06": 2, "r²SCAN": 13}, "largest_force_ev_per_angstrom": 0.04, "relaxed_positions_of_atoms_that_moved_over_0.15_angstrom": {"Ge8": [6.84, 1.95, 9.3], "Ge14": [3.03, 2.5, 10.69], "O39": [6.9, 9.09, 3.61], "O41": [2.51, 7.4, 1.49], "O43": [4.83, 8.67, 0.8], "O45": [10.01, 0.22, 1.52], "O58": [8.48, 1.92, 9.98], "O60": [5.5, 11.06, 11.24], "O61": [4.52, 10.97, 8.05], "O70": [6.87, -0.68, 9.22], "O74": [7.48, 9.39, 0.64], "O75": [1.87, 10.94, 9.17], "O80": [3.68, 4.11, 10.34], "O82": [3.94, 1.34, 9.78], "O99": [5.71, 8.67, 10.08], "O102": [1.34, 2.59, 10.2], "O104": [2.45, 9.6, 11.57], "Re108": [5.35, -0.03, 9.59]}}, {"charge": "−1", "unpaired_electrons": 0, "carriers": "on or beside the defect", "lowest_of_the_charges_tried_at_fermi_levels": "above 4.30 eV", "formation_energy_in_r2scan_ev": 5.82, "correction_included_in_hse06_ev": 0.15, "bonds_of_the_added_Re": "O at 1.66, O at 1.90, O at 1.91, O at 2.06, Ge at 2.47 Å", "unpaired_electrons_tried_in_either_method": [0, 2, 4], "starts": {"HSE06": 1, "r²SCAN": 14}, "largest_force_ev_per_angstrom": 0.018, "relaxed_positions_of_atoms_that_moved_over_0.15_angstrom": {"Ge3": [8.66, 4.06, 6.06], "Ge4": [8.54, 0.79, 2.11], "Ge7": [0.62, 2.44, 8.54], "Ge8": [6.91, 1.91, 9.28], "Ge10": [11.15, 3.61, 1.58], "Ge11": [10.44, 9.79, 6.42], "Ge12": [10.98, 9.27, 3.19], "Ge14": [2.81, 2.73, 10.65], "Ge16": [7.93, 9.42, 2.08], "Ge17": [10.14, 2.22, 4.26], "Ge18": [2.5, 0.08, 8.5], "Ge21": [9.24, 6.93, 7.59], "Ge23": [6.45, 6.92, 9.34], "Ge25": [6.11, 9.33, 11.29], "Ge30": [5.91, 8.1, 4.36], "Ge31": [1.86, 9.22, 6.57], "Ge32": [1.14, 7.01, 4.51], "Ge33": [3.61, 6.88, 2.69], "Ge35": [3.48, 8.16, -0.02], "O36": [11.66, 7.68, 3.33], "O37": [10.97, 1.49, 5.6], "O38": [1.95, 1.64, 7.78], "O39": [7.09, 9.09, 3.59], "O41": [2.67, 7.48, 1.37], "O42": [9.0, 2.73, 7.17], "O43": [5.13, 8.37, 0.32], "O44": [2.58, 10.77, 6.75], "O45": [9.91, 0.27, 1.23], "O47": [9.63, 3.83, 4.64], "O48": [7.99, 6.45, 8.69], "O49": [0.0, 3.8, 7.59], "O50": [7.79, 6.55, 1.69], "O51": [3.12, 6.89, 10.48], "O55": [4.6, 3.56, 6.98], "O56": [0.88, 8.27, 9.52], "O57": [6.98, 3.73, 5.75], "O59": [10.66, 2.81, 0.1], "O60": [4.31, 11.43, 12.12], "O61": [4.17, 10.58, 9.05], "O62": [7.93, 2.08, 1.11], "O63": [2.36, 6.1, 3.65], "O64": [4.39, 8.21, 3.51], "O65": [1.0, 0.66, 1.24], "O66": [0.39, 6.24, 5.89], "O68": [9.31, 8.51, 6.86], "O70": [6.29, 0.67, 10.29], "O71": [2.81, 1.66, 3.24], "O72": [0.27, 9.99, 2.58], "O73": [10.26, 5.07, 1.83], "O74": [7.62, 8.97, 0.45], "O75": [1.48, 11.1, 9.38], "O76": [2.97, 8.17, 7.45], "O77": [11.08, 2.37, 2.83], "O80": [3.68, 4.19, 10.27], "O81": [9.8, 11.28, 7.1], "O82": [3.56, 1.38, 9.8], "O84": [11.74, 10.35, 11.33], "O85": [1.79, 8.57, 4.95], "O86": [10.44, 9.97, 4.69], "O87": [3.06, 2.53, 0.51], "O88": [4.03, 6.19, 5.75], "O90": [0.99, 3.5, 1.8], "O91": [9.69, 6.62, 11.43], "O92": [7.62, 11.13, 2.05], "O93": [12.06, 9.54, 6.99], "O95": [11.14, 1.69, 8.51], "O96": [8.78, 1.24, 3.79], "O98": [4.89, 5.86, 2.06], "O99": [6.58, 8.57, 9.74], "O100": [9.6, 8.98, 2.21], "O101": [2.12, 4.12, 5.92], "O102": [1.15, 2.93, 10.13], "O104": [2.58, 9.51, 11.45], "O105": [10.2, 4.33, 9.76], "O107": [9.1, 5.71, 6.36], "Re108": [4.61, -0.11, 10.75]}}]}